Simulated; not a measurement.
{"formula": "Sr3Al2Ge2", "space_group": "Immm", "property": "surface energy and work function", "of": {"face": "(0 1 1)", "terminations": ["Sr, with Sr at 0.87 Å and Ge at 1.70 Å beneath it as cut", "Sr, with Ge at 0.83 Å beneath it as cut"]}, "method": {"name": "r²SCAN on a slab", "program": "dft", "known_error": "In our r²SCAN tests, work functions were 0.2 eV too low on average and up to 0.7 (37 faces of 16 crystals), and five elements' mean surface energies within 21% of measurement; compounds' are untested."}, "notes": ["The surface stress is rough: in our test on one face of a metal, it went from 0.8 to 1.9 N/m with the mesh and the thickness.", "The slab's two sides differ, so its energy and stress are their means, and any pair of numbers is in the order of the terminations.", "The slab is bare and stoichiometric. A learned potential (PET-OMat) chose its cut and starting positions, from which r²SCAN relaxed it, with its middle held. A reconstruction may have been missed, and no other thickness was tried."], "structure": {"cell": {"a": 4.234, "b": 4.87, "c": 19.234}, "sites": [["Sr", "2a", 0, 0, 0], ["Sr", "4j", 0.5, 0, 0.1844], ["Al", "4i", 0, 0, 0.4336], ["Ge", "4j", 0.5, 0, 0.3595]], "relaxed_in": "r²SCAN", "starting_structure": "a calculated one from the Materials Project", "slab": {"atoms": 21, "thickness_A": 14.2, "surface_cell": {"a": 4.23, "b": 10.14, "gamma": 78.0}}}, "values": {"mean_surface_energy_J_per_m2": 0.89, "work_function_eV": [2.87, 2.41], "mean_tensile_surface_stress_averaged_over_directions_N_per_m": 0.4, "outer_atoms_move_out_from_slab_middle_A": [{"Sr": -0.18}, {"Sr": -0.25}]}, "ground_state": {"method": "r²SCAN", "program": "dft", "energy_above_hull_meV_per_atom": 0, "magnetic_order": "none"}, "notes_on_the_results": {"notes": ["The cut breaks 14.3 Sr–Al (3.33 to 3.47 Å), 14.3 Sr–Ge (3.34 to 3.64 Å) and 9.5 Sr–Sr (4.10 to 4.13 Å) bonds per nm², for the two new faces together.", "Another cut of this face gives 0.89 J/m²."]}, "run_times": {"this_property": ["The learned potential PET-OMat, first guess at the structure, which DFT may not use (7 atoms): 9 s on 4 vCPUs (Intel Xeon).", "The learned potential PET-OMat, screening and relaxations of candidate slabs, 3 runs (at most 112 atoms): from 28 s (1 face) to 1.9 min (13 faces) on 16 vCPUs (AMD EPYC), summing to 3.2 min.", "r²SCAN relaxation in a fixed cell (14 atoms, 72 k-points, cell with vacuum, 4 steps): 38 s on 4 vCPUs (AMD EPYC 9R45).", "r²SCAN relaxation in a fixed cell, 3 runs (cell with vacuum): from 58 s (28 atoms, 27 k-points, 6 steps) to 2.9 min (42 atoms, 18 k-points, 5 steps) on 16 vCPUs, summing to 5.2 min.", "r²SCAN single point, 2 runs: 75 s (14 atoms, 156 k-points, cell with vacuum) and 2.0 min (7 atoms, 1,092 k-points) on 4 vCPUs (Intel Xeon).", "r²SCAN single point, 6 runs: from 27 s (7 atoms, 1,092 k-points) to 2.4 min (21 atoms, 78 k-points, cell with vacuum) on 16 vCPUs, summing to 5.8 min.", "Together these used 4.0 vCPU-hours.", "These runs were for 4 cuts of its faces together."]}}